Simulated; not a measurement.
{"formula": "CrO3", "space_group": "Ama2", "property": "point defect", "of": {"defect": "F on O's site", "site": ["O", "4b", 0.25, 0.2778, 0.1313]}, "method": {"name": "r²SCAN+rVV10 supercell at one k-point, searched from several starting structures in PBEsol, corrected for its size, and set against HSE06's band edges", "program": "VASP 6.6.1, with our DFT code for the band edges and the permittivity, our DFT code for the search for higher spins, and pydefect 0.10.1 for the correction"}, "notes": ["The remaining notes are on the crystal's structure and ground state.", "The gap in r²SCAN+rVV10 is typically 20 to 30% too narrow, by our tests."], "caution": "Some of these results are doubtful; see the notes after them.", "structure": {"cell": {"a": 5.684, "b": 8.253, "c": 4.683}, "sites": [["Cr", "4b", 0.25, 0.1033, 0], ["O", "4a", 0, 0, 0.1158], ["O", "4b", 0.25, 0.1192, 0.6679], ["O", "4b", 0.25, 0.2778, 0.1313]], "relaxed_in": "r²SCAN+rVV10", "starting_structure": "a calculated one from the Materials Project"}, "values": {"host_band_gap_eV": 3.41, "stable_charges": null, "transition_levels": [{"charges": "+1/0", "above_valence_band_eV": 1.69, "below_conduction_band_eV": 1.72}], "formation_energy_with_fermi_level_at_valence_band_top_eV": {"+1": -1.08, "0": 0.61}, "formation_energy_with_fermi_level_in_mid_gap_eV": 0.61, "growth_for_these_energies": {"chemical_potentials_from_elements_at_0_K_eV": {"F": -1.95, "O": 0.0}, "in_equilibrium_with": ["the phases into which the crystal would decompose, in its place", "solid Cr₅O₁₂ from the Materials Project", "solid Cr₂O₄F from our own calculations"]}, "unpaired_electrons": {"+1": 0, "0": 1}, "capture_of_a_carrier": {"charge_before": 1, "captures": "electron", "zero_phonon_line_eV": 1.72, "relaxation_energy_eV": null, "mean_phonon_energy_meV": null, "huang_rhys_factor": null, "classical_barrier_to_nonradiative_capture_eV": null, "emission_peak_if_radiative_eV": null, "emission_width_at_300_K_eV": null}}, "ground_state": {"method": "r²SCAN+rVV10", "program": "our DFT code", "energy_above_hull_meV_per_atom": 43, "magnetic_order": "none"}, "notes_on_the_results": {"notes": ["Charges from +1 to −1 were calculated, in a supercell of 64 atoms whose images lie 10.0 Å apart. There, at one mean-value k-point, away from Γ, VASP relaxed twelve defect structures with PBEsol, and then, with r²SCAN+rVV10, the best at each charge that the defect held. A relaxation stops, often at its first step in the second functional, once it is predicted to gain under 4 meV more in the first or 8 meV in the second, and that gain is counted. One that runs out of steps may have up to 50 meV left. The size correction (after Kumagai and Oba) uses a static permittivity of 3.9 to 11.0 by axis. Of three sites it is on the one that is lowest at a charge of +1, by 0.19 and 0.73 eV in PBEsol. Its other charges were started only there, and on another site its levels may differ.", "Aligned by the mean electrostatic potential, HSE06's valence-band top lies 0.73 eV below r²SCAN+rVV10's, and its conduction-band bottom 0.46 eV above r²SCAN+rVV10's, whose gap is 2.22 eV with the supercell's settings. Unless it is said below, a deep level stays put while those edges move, so its depth changes by that edge's shift.", "At a charge of −1 the electron has a wide orbital made of the band's own states, so that electron's energy is counted from the conduction-band bottom, and moves with it from r²SCAN to HSE06. It isn't clear whether one of its orbitals shifts with a band edge from r²SCAN to HSE06, which leaves its acceptor level (between 2.78 and 3.24 eV above the valence-band top) unsettled.", "At a charge of +1, it has 1 Cr at 1.69 Å, where O had 1 Cr at 1.57 Å. At a charge of 0, with one unpaired electron and 65% of the atoms' spin on one Cr, it has 1 Cr at 1.73 Å, where O had 1 Cr at 1.57 Å. At a charge of −1, with two unpaired electrons and 70% of the atoms' spin on two Cr, it has 1 Cr at 1.77 Å, where O had 1 Cr at 1.57 Å, and lies 0.6 Å off the site, and one Cr atom has moved 0.8 Å away from the defect's site.", "By these energies the crystal can't form from O₂ at 1000 K and 1 bar (−1.10 eV for O), so, of the growths that its competing phases allow, the one that needs the least of that gas is taken, whether or not it is the best. These energies put the crystal 28 meV per atom above its competing phases of other formulas, which is within the functional's error, so it is taken as level with them, which narrows the chemical potentials' range or fixes them.", "Where a closed shell's last filled and first empty orbitals lay close in energy and were at least partly localised, our DFT code relaxed it in r²SCAN+rVV10 both without spin and as a triplet. For the charge of −1, where they lay 0.28 eV apart, the triplet was then relaxed in VASP too, and there it lies 0.96 eV lower than the closed shell once the spread carriers have moved with the band edges (0.50 eV lower before), and so takes its place. No state with opposed spins and no net moment was sought.", "At a charge of +1 the defect can capture an electron from the conduction-band bottom, which frees 1.72 eV. The energy that the atoms then give to phonons is uncertain, since before they move the captured carrier may lie partly in a band, so it isn't given, and nor is what follows from it. Any error in HSE06's gap passes into these energies. The electron is taken from its band's edge, though by this method it first traps itself in this crystal, by perhaps 0.25 eV, which would lower the zero-phonon line by as much.", "At a charge of −1 the extra electrons spread widely from each of the search's usual starting structures that settled in PBEsol, whose conduction band lies too low. So three distorted starting structures were relaxed again at a k-point where that band lies 0.06 eV higher. None gave a settled structure with those electrons localised in the gap. The triplet at that charge comes from a separate test. A DX centre isn't ruled out.", "This method gives each carrier all of its band edge's move from r²SCAN to HSE06, or none of it, though a carrier may really take a part. Carriers in a wide orbital are given all of it, which raises the calculated state by 0.5 eV at a charge of −1, and may be too much. So the energy at a charge of −1 turns on that, and isn't settled. That leaves the list of stable charges and the level (0/−1) unsettled.", "At a charge of −1, but for the move of the conduction-band bottom to HSE06's, electrons are bound hardly more deeply than in the perfect crystal, if at all, and may lie on the host. So that charge isn't counted. Whether a charge more negative than 0 is stable isn't known, since that turns on an energy that this method can't give.", "These numbers aren't settled, and are only for information. The charges that came out stable are +1, 0 and −1. With the Fermi level at the valence-band top, the formation energy came out at 3.85 eV at a charge of −1. Counted from the valence-band top, the runs put the level (0/−1) at 3.24 eV.", "With the Fermi level less than 1.08 eV above the valence-band top its energy is below zero, so it would form until it had pushed the Fermi level back.", "Each charge's spin was chosen at a k-point that splits degenerate levels, and in PBEsol unless another came close there or a triplet was run as above, so a higher one may be the true one. Only the nearest neighbours are listed, so longer bonds may be left out. In such a compound of Cr, HSE06's gap may be too wide as well as too narrow, and the levels' depths err with it. The edges' error also passes into the formation energies of charged states, and of those with a shallow or localised carrier."], "on_the_method": {"known_error": "Twenty donors' levels were 0.15 eV from measured ones on average, but the seven deeper than 0.1 eV were 0.4 off and the worst 1.4; formation energies were 0.5 eV off for Schottky and Frenkel pairs, nearly all in halides, and a like calculation of neutral oxygen vacancies was 0.8 eV off."}}, "run_times": {"this_property": ["Our DFT code, r²SCAN single point, 2 runs (8 atoms): 6 s (90 k-points) and 12 s (384 k-points) on 4 vCPUs (AMD EPYC).", "Our DFT code, r²SCAN single point with band energies, 3 runs (8 atoms, 90 k-points): from 8 s (bands at 34 k-points) to 14 s (bands at 103 k-points) on 4 vCPUs (AMD EPYC), summing to 33 s.", "Our DFT code, HSE06 single point with band energies (8 atoms, 90 k-points, bands at 2 k-points): 33 s on 16 vCPUs (AMD EPYC).", "Our DFT code, r²SCAN single point with band energies (8 atoms, 180 k-points, bands at 4 k-points): 7 s on 4 vCPUs (AMD EPYC).", "Our DFT code, r²SCAN DFPT Γ-point phonons, permittivity and Born charges with their ground state (8 atoms, 144 k-points, further k-points of its own for the field's response): 13 s on 16 vCPUs (AMD EPYC).", "pydefect, finite-size charge corrections, 14 runs: 2 to 4 s each on 4 vCPUs, summing to 32 s.", "Our DFT code, r²SCAN+rVV10 relaxation of a supercell's atoms, to compare its spins, 2 runs (64 atoms, 1 k-point): 39 s (2 steps) and 2.7 min (spin-polarised, 5 steps) on 4 vCPUs (Intel Xeon).", "Its runs, timed or not, include those on the perfect crystal, and any on an element, but not those behind its hull of competing phases."]}}